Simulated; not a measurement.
{"formula": "TlCaFeCl5", "space_group": "C2/c", "property": "refractive index and optical absorption", "method": {"name": "r²SCAN+U+rVV10 by independent particles, moved to HSE06's gap, without excitons, local fields, phonons or spin–orbit coupling", "program": "dft", "known_error": "We have no test on magnets, and in our tests on 54 other crystals with direct gaps over 1.2 eV, it missed the refractive index measured below the gap by 3% on average."}, "notes": ["In a magnet one shift for all transitions is crude, and those within an ion's own shell, which colour many such crystals, are missing. If p, d or f levels of Tl form a band edge, spin–orbit coupling mixes them, which can brighten a weak or forbidden transition, though not one that parity forbids, and can shrink the spread between polarisations.", "The onsets share the error of HSE06's gap. In our tests on 44 magnetic insulators of 3d metals, HSE06 missed the measured gap, mostly an edge of absorption, by 0.7 eV on average, and was usually too wide.", "Coordinates of k are in the reciprocal axes of the conventional cell.", "The remaining notes are on the crystal's structure and ground state.", "In our tests on five chlorides and bromides, the gap in r²SCAN with a U was up to 1.5 eV too narrow.", "r²SCAN+U+rVV10 can choose the wrong magnetic order, or give one to a crystal that really has none."], "caution": "The crystal's structure or ground state is in some doubt; see the notes after the results.", "values": {"refractive_index_at_long_wavelengths": 1.77, "electronic_permittivity": 3.14, "refractive_index_at_589_nm": 1.81, "refractive_index_at_589_nm_by_polarisation": {"at 19° from c": 1.79, "at 41° from a": 1.81, "along b": 1.83}, "birefringence_at_long_wavelengths": 0.037, "birefringence_at_589_nm": 0.04, "abbe_number": 32, "onset_of_direct_absorption_at_1_per_μm_eV": 4.07, "onset_above_band_gap_eV": 0.39, "onset_of_direct_absorption_at_10_per_μm_eV": 5.81, "direct_absorption_at_589_nm_per_μm": 0, "efficiency_of_an_ideal_solar_cell_0.5_μm_thick_by_direct_absorption_percent": 0.0}, "structure": {"cell": {"a": 8.68, "b": 11.884, "c": 9.567, "beta": 111.66}, "sites": [["Tl", "4e", 0, 0.3455, 0.25], ["Ca", "4a", 0, 0, 0], ["Fe", "4e", 0, 0.6799, 0.25], ["Cl", "4e", 0, 0.0904, 0.25], ["Cl", "8f", 0.1187, 0.2089, 0.6166], ["Cl", "8f", 0.1783, 0.4288, 0.9464]], "relaxed_in": "r²SCAN+U+rVV10 (U = 2.5 eV on Fe)", "starting_structure": "a calculated one from the Alexandria database"}, "ground_state": {"method": "r²SCAN+U+rVV10", "program": "dft", "energy_above_hull_meV_per_atom": 65, "magnetic_order": "antiferromagnetic", "kind_of_order_is_decided_in_this_method": false}, "notes_on_the_results": {"notes": ["Every transition is moved up by 0.72 eV, which makes the least direct gap 3.74 eV, as in HSE06. The band gap in HSE06 is 3.68 eV, and without phonons nothing is absorbed between the two.", "The transition across r²SCAN+U+rVV10's least direct gap, at the zone-boundary point k = (0, 1, 0.5), is forbidden or nearly so: its Kane energy 2|p|²/m is under 0.01 eV. The first transition at that point whose mean Kane energy is 1 eV or more lies 2.53 eV higher.", "Direct absorption that is under 1 per μm, but can still matter in a thick piece, begins at the least direct gap of 3.74 eV.", "Some polarisation reaches 1 per μm at 4.05 eV, and each has done so by 4.59 eV. But they don't all reach it at once until 5.03 eV.", "Up to 11 eV, the mean ε₂, smoothed by 0.1 eV, has peaks of 0.16 at 4.2 eV and 4.4 at 7.1 eV.", "The remaining notes are on the crystal's structure and ground state.", "The magnetic order is undecided, since the lowest states are too close to rank with confidence.", "The gap depends on the order: in r²SCAN+U+rVV10 and on the same k-points, another state, with a net moment of 4.0 μB per formula unit, has a gap that is 0.08 eV narrower."]}, "run_times": {"this_property": ["HSE06 single point with band energies (16 atoms, 18 k-points, bands at 4 k-points, spin-polarised): 1.7 min on 16 vCPUs (Intel Xeon).", "r²SCAN+U+rVV10 single point with independent-particle optics (16 atoms, 100 k-points, 176 bands, k·p interpolation between the k-points, spin-polarised): 3.0 min on 16 vCPUs (Intel Xeon).", "r²SCAN+U+rVV10 single point with independent-particle optics (16 atoms, 100 k-points, 1 k-point for the optics, 55 empty bands, spin-polarised): 1.9 min on 16 vCPUs (AMD EPYC).", "Together these used 1.7 vCPU-hours."]}}